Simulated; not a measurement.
{"property": "capture of carriers at a defect's level", "host": "monoclinic HfO₂", "formula": "HfO2", "space_group": "P2_1/c", "defect": "Al on a site of Hf next to Sn on a site of Hf", "symbol": "Al_Hf–Sn_Hf", "level": "(-2/-3)", "series": ["Capture at the levels of Al_Hf–Sn_Hf in monoclinic HfO₂", "Capture at the (-2/-3) level of Al_Hf in monoclinic HfO₂, alone and with a neighbouring defect", "Capture at the (-2/-3) level of Sn_Hf in monoclinic HfO₂, alone and with a neighbouring defect"], "method": "Every value is calculated by DFT, and not measured, in our plane-wave PAW DFT code. Each is under its method's name: the screened hybrid HSE06; DD-r²SCAN, which is r²SCAN with a share of 1/ε∞ = 0.22 of unscreened exact exchange; the middle-range hybrid HISS; or plain r²SCAN, whose gap is too narrow. The cell has 144 sites, on r²SCAN's lattice, with one mean-value k-point and smooth cutoffs centred on 510 eV (HSE06 and HISS) and 540 eV (DD-r²SCAN and r²SCAN). Each charge's start came from a search of many sites, shapes and spins in r²SCAN and HSE06, on an earlier build. HSE06 relaxed those starts. To find two states that a downhill path joins, one charge's structure is then given the other charge and relaxed. Each method relaxed both states at those spins, and followed each along the line through the minima, with closed shells kept unpolarised. Lower electronic states were searched for at both minima's structures, and not at the other points. The points take a looser SCF tolerance than the default, which moved a test's energy by under 0.2 meV. Where the carrier leaves its orbital on the defect, the difference of the two curves is extended as a straight line. Levels have Kumagai and Oba's correction (Phys. Rev. B 89, 195205), and count from that method's own band edges. The ions beyond the cell are added, as a second vibration that a point charge displaces, to the relaxation energies, Huang–Rhys factors, light, barriers and cross-sections. Cross-sections follow Alkauskas, Yan and Van de Walle (Phys. Rev. B 90, 075202), on each method's anharmonic curves. All take HSE06's electron–phonon coupling with the bands within 26 meV of the edge, uncorrected for the cell's charge, and a point charge's Sommerfeld factor at HSE06's harmonic mean mass. That analysis is by our own code. There is no spin–orbit coupling, dispersion term, vibrational entropy or narrowing of the gap by vibrations.", "lab_check": {"result": "This kind missed most of the marks that were set before it was compared with measurements. Only its levels passed. The figures are HSE06's, mostly for Si, Ge and GaN, and no gate oxide or silicon nitride was checked.", "levels": "Passed in HSE06 and DD-r²SCAN, and missed in the other two. 55 of 57 were found, and missed by 0.13 eV on average (10% of the gap), and by up to 0.67. DD-r²SCAN's missed by 0.13, HISS's by 0.18 and r²SCAN's by 0.28. Differences within a host missed by 0.14 eV, which is 90% of their mean size, though those over 0.2 eV had the right sign in 93% of pairs. The only three in oxides (Ga₂O₃ and ZnO) were all about 0.4 eV too shallow (34 to 71% of their depth). HSE06's gaps of GaN and AlN are 8% too narrow, and the other hybrids' 5 to 16% too wide. Oxides' gaps may be further off.", "relaxation_energies": "Missed. 20 were too large by 0.17 eV on average (53% of the measured mean), as an offset and not a factor, and the other hybrids' were larger still. In GaN about 0.07 eV of that comes from how the measured ones are defined. Changes within a host were good to 28%, and those over 0.1 eV had the right sign in 96% of pairs. Ten phonon energies were 37% too low, largely as they leave out the ions beyond the cell.", "light": "Missed. All 16 energies were too low, by 0.45 eV on average (17%; DD-r²SCAN's missed by 12% and HISS's by 11%) and by up to 1.3 in ZnO, though changes over 0.2 eV within a host all had the right sign. Ten widths in GaN were within 11% on average, but their order was unreliable.", "cross_sections": "Missed badly. 30 of 44 got a value. The 16 that release under three times their relaxation energy were off by a median factor of 10, and by up to 10⁵. The other 14 were off by a median factor of about 6,000, and by up to 10¹⁰ or more, nearly all too low, as were all 7 at attractive centres.", "barriers": "Missed. The cross-sections' own had a value for only 11, which missed by 0.02 eV on average, or as much as their size. Of the 16 classical barriers on the curves, 8 were under 0.1 eV, and the rest were 0.12 to 2.3 eV. So a high barrier or a small cross-section here doesn't show that the real capture is slow."}, "known_error": "A random sample, of 69 levels of 25 defects, was repeated in HSE06 in a cell about twice as large, at one k-point. In gaps over 2 eV the levels moved by 0.3% of the gap on average, the relaxation energies by 1.5% of their mean and the barriers by 5% of theirs. In narrower gaps those were 1.3%, 7% and 27%, the last mostly in a few cases. Cross-sections typically moved under twofold, but at worst by over 10⁵ (in Ge). By the later, fuller set of those repeats, about one in nine distances between the minima, and one in seven Huang–Rhys factors, moved by 10% or more. Searching 26 crossings in all coordinates changed their barriers by about 20% of their mean, and lowered 5 by over 0.1 eV. In a small cell, VASP's HSE06 repeated 172 sums of the two relaxation energies to 0.3% of their mean in the wider gaps, and to 0.5% in the narrower. In one more it ended in another electronic state, and was 55% higher. A barrier that rests on an extended curve is rough. Searching 61 defects again, with three times the random moves, found a lower state at 7 of their 183 stable charges (4%).", "definitions": "Q is the mass-weighted distance along the straight line from the higher charge's minimum (x = 0) to the lower's (x = 1). A charge's relaxation energy is its energy at the other's structure above its own minimum. Its phonon energy is from the cell's curvature along Q about that minimum, and its Huang–Rhys factor counts the phonons in its relaxation. A barrier on the curves is the least classical energy at which the two states meet, with the carrier at its band's edge. Tunnelling or a crossing off the line can make a real activation energy far lower, and a repulsive centre's field adds to it. Marcus's is (released − λ)²/4λ, for the mean relaxation energy λ, where the two are within twofold. A capture is inverted if it releases more than the final charge's relaxation energy. Light's energies are vertical ones, between the level and that band's edge. They're given where they lie in the gap and both charges keep the carrier on the defect, and don't show that it glows. A width is at half height, for a Gaussian. It takes one vibration along the line for all those in the cell, and so is narrower than they would give wherever soft and stiff ones both take part. A cross-section is for direct capture by many phonons alone, into one final structure, and is the coefficient over √(3kT/m), with the density-of-states mass. It leaves out capture through excited or hydrogen-like states, other vibrations, Auger capture and light, so a real one can be far larger. The carrier is taken to be in its band, though many oxides trap holes by themselves. A host's atom between the sites, with an empty site beside it, has sometimes just swung aside by about 1 Å, with its bonds whole. A small v is a vacancy.", "notes_with_values_in_HSE06_unless_they_name_another_method": ["In this host HSE06 traps a hole with no defect, about 0.11 eV from its band's edge. So a defect binds one only by as much as its level is deeper than that.", "Some of these results are doubtful; see the notes after them."], "band_gap_eV": {"HSE06": 5.72, "DD-r²SCAN": 6.58, "HISS": 6.58, "r²SCAN": 4.59}, "level_above_valence_band_eV": {"HSE06": 4.27, "DD-r²SCAN": 4.81, "HISS": 4.96, "r²SCAN": 3.56}, "distance_between_the_minima_u½Å": {"HSE06": 2.22, "DD-r²SCAN": 2.35, "HISS": 2.33, "r²SCAN": 2.23}, "longest_move_of_an_atom_Å": {"HSE06": 0.21, "DD-r²SCAN": 0.22, "HISS": 0.22, "r²SCAN": 0.2}, "part_of_each_relaxation_energy_from_ions_beyond_the_cell_eV": 0.28, "states": [{"charge": -2, "net_spin_μB": 1, "structure_in_HSE06": "One Al lies on a 7-fold site of Hf, with 6 O at 1.85 to 2.10 Å. One Sn lies 0.33 Å from a 7-fold site of Hf, with 7 O at 2.09 to 2.66 Å. Those two atoms are 3.64 Å apart.", "relaxation_energy_eV": {"HSE06": 1.18, "DD-r²SCAN": 1.24, "HISS": 1.3, "r²SCAN": 1.1}, "phonon_energy_meV": {"HSE06": 40, "DD-r²SCAN": 39, "HISS": 41, "r²SCAN": 38}, "Huang_Rhys_factor": {"HSE06": 26.0, "DD-r²SCAN": 28.0, "HISS": 28.0, "r²SCAN": 25.0}}, {"charge": -3, "net_spin_μB": 0, "structure_in_HSE06": "One Al lies on a 7-fold site of Hf, with 6 O at 1.84 to 2.17 Å. One Sn lies 0.38 Å from a 7-fold site of Hf, with 7 O at 2.16 to 2.72 Å. Those two atoms are 3.61 Å apart.", "relaxation_energy_eV": {"HSE06": 1.15, "DD-r²SCAN": 1.22, "HISS": 1.28, "r²SCAN": 1.04}, "phonon_energy_meV": {"HSE06": 38, "DD-r²SCAN": 38, "HISS": 39, "r²SCAN": 37}, "Huang_Rhys_factor": {"HSE06": 26.0, "DD-r²SCAN": 28.0, "HISS": 29.0, "r²SCAN": 24.0}}], "electron_capture": {"reaction": "Al_Hf–Sn_Hf(-2) + e⁻ → Al_Hf–Sn_Hf(-3)", "centre": "repulsive", "energy_released_eV": {"HSE06": 1.45, "DD-r²SCAN": 1.77, "HISS": 1.61, "r²SCAN": 1.02}, "barrier_on_the_curves_eV": {"HSE06": 0.02, "DD-r²SCAN": 0.08, "HISS": 0.02, "r²SCAN": 0.0}, "Marcus's_barrier_eV": {"HSE06": 0.02, "DD-r²SCAN": 0.06, "HISS": 0.02, "r²SCAN": 0.0}, "emitted_light_eV": {"HSE06": 0.3, "DD-r²SCAN": 0.56, "HISS": 0.33}, "absorbed_light_that_frees_the_carrier_eV": {"HSE06": 2.63, "DD-r²SCAN": 3.01, "HISS": 2.91, "r²SCAN": 2.12}, "direct_multiphonon_cross_section_at_300_K_cm²": {"HSE06": 3.8e-18, "DD-r²SCAN": 1.1e-18, "HISS": 3.7e-18, "r²SCAN": 6.5e-18}, "its_range_among_the_hybrids_in_decades": 0.5, "in_HSE06": {"coupling_eV_per_u½Å": 0.054, "coupling_taken_at": "Al_Hf–Sn_Hf(-3)", "Sommerfeld_factor_at_300_K": 0.00016, "coefficient_at_300_K_cm³_per_s": 3.5e-11, "cross_section_cm²": {"150 K": 2.5e-19, "450 K": 1.3e-17}, "its_activation_energy_near_300_K_eV": 0.09}}, "hole_capture": {"reaction": "Al_Hf–Sn_Hf(-3) + h⁺ → Al_Hf–Sn_Hf(-2)", "centre": "attractive", "energy_released_eV": {"HSE06": 4.27, "DD-r²SCAN": 4.81, "HISS": 4.96, "r²SCAN": 3.56}, "barrier_rests_on_an_extended_curve_in": "HSE06, DD-r²SCAN and HISS", "barrier_on_the_curves_eV": {"HSE06": "over 2.5", "DD-r²SCAN": "over 2.5", "HISS": "over 2.5"}, "Marcus's_barrier_eV": {"HSE06": 2.07, "DD-r²SCAN": "over 2.5", "HISS": "over 2.5", "r²SCAN": 1.46}, "emitted_light_eV": {"HSE06": 3.09, "DD-r²SCAN": 3.57, "HISS": 3.66, "r²SCAN": 2.47}, "its_width_at_0_K_eV": {"HSE06": 0.56, "DD-r²SCAN": 0.56, "HISS": 0.58, "r²SCAN": 0.54}, "absorbed_light_that_frees_the_carrier_eV": {"HSE06": 5.42, "DD-r²SCAN": 6.02, "HISS": 6.25}, "doubts_on_the_cross_section": "In HSE06 the capture releases over three times its relaxation energy, where one vibration gives far too little, and other routes usually take over. An attractive centre often captures much faster through its hydrogen-like states.", "direct_multiphonon_cross_section_at_300_K_cm²": {"HSE06": "under 1e-24", "DD-r²SCAN": "under 1e-24", "HISS": "under 1e-24", "r²SCAN": "under 1e-24"}, "in_HSE06": {"coupling_eV_per_u½Å": 0.014, "coupling_taken_at": "Al_Hf–Sn_Hf(-2)", "Sommerfeld_factor_at_300_K": 45.0}}, "agreement_between_methods": {"the_level_lies": {"in the gap's upper half": "HSE06, DD-r²SCAN, HISS and r²SCAN"}, "the_lower_barrier_on_the_curves_is": {"the electron's": "HSE06, DD-r²SCAN, HISS and r²SCAN"}, "the_electron's_capture_is": {"inverted": "HSE06, DD-r²SCAN and HISS", "not inverted": "r²SCAN"}, "the_hole's_capture_is": {"inverted": "HSE06, DD-r²SCAN, HISS and r²SCAN"}, "range_of_λ_among_the_hybrids_as_percent_of_its_mean": 10}, "atoms_in_HSE06": {"orbital_that_takes_the_carrier": "By Löwdin's projections at x = 0.5 and one k-point, which can make like atoms differ, it has 50% on Sn1 (mostly s), 7% on O9 (mostly p), 7% on O2 (mostly p) and 6% on O6 (mostly p), and 3% on the half of the atoms that is furthest from the defect.", "bonds_and_near_distances_that_change_most_Å_from_-2_to_-3": ["O10–Sn1 2.373 → 2.574", "O9–Sn1 2.282 → 2.478", "O11–Sn1 2.562 → 2.704", "O2–Sn1 2.085 → 2.202", "O8–Sn1 2.121 → 2.220", "Hf1–O9 2.166 → 2.083"], "columns": "atom | place at x = 0, in Å from the defect's middle | move to x = 1, in Å | moments at x = 0 and 1, in μB | Bader charges likewise", "nearest_atoms": ["Al1 | -1.25 -1.28 0.33 | 0.00 -0.03 -0.01 | 0.00 0.00 | 2.59 2.59", "Sn1 | 1.25 1.28 -0.33 | -0.06 0.00 0.05 | 0.41 0.00 | 2.05 1.52", "O1 | 0.33 -2.25 0.44 | 0.01 0.00 -0.01 | 0.00 0.00 | -1.46 -1.47", "O2 | -0.49 0.17 -0.62 | -0.16 -0.04 -0.04 | 0.07 0.00 | -1.45 -1.48", "O3 | -0.61 -0.53 1.99 | 0.00 0.00 -0.01 | 0.00 0.00 | -1.44 -1.45", "O4 | -2.38 -2.67 1.32 | 0.01 0.01 -0.01 | 0.00 0.00 | -1.47 -1.47", "O5 | -2.01 -2.44 -1.21 | -0.01 0.00 -0.01 | 0.00 0.00 | -1.48 -1.48", "O6 | 0.33 2.99 0.45 | 0.01 0.14 -0.01 | 0.07 0.00 | -1.35 -1.35", "O7 | -2.86 -0.11 1.02 | -0.04 0.02 0.03 | 0.00 0.00 | -1.47 -1.46", "O8 | 0.71 2.09 -2.21 | -0.04 0.02 -0.06 | 0.05 0.00 | -1.36 -1.36", "O9 | 2.24 -0.11 1.19 | 0.12 -0.12 0.12 | 0.10 0.00 | -1.38 -1.39", "O10 | 2.67 -0.18 -1.54 | 0.12 -0.08 -0.04 | 0.05 0.00 | -1.39 -1.39", "O11 | 3.17 2.61 -1.38 | 0.06 0.04 -0.04 | 0.03 0.00 | -1.40 -1.40", "O12 | 2.74 2.58 1.44 | 0.03 0.03 0.04 | 0.03 0.00 | -1.39 -1.39", "Hf1 | 1.11 -1.58 2.31 | 0.01 0.00 0.00 | 0.01 0.00 | 2.76 2.75"]}, "curves_in_HSE06": {"columns": "x | Q in u½Å | the cell's energy in eV above its own minimum, of Al_Hf–Sn_Hf(-2) | of Al_Hf–Sn_Hf(-3). Brackets mark a point that the curve leaves out, as one charge's electrons are changing their state there or before it, and a dash one that wasn't obtained.", "points": ["-1.84 | -4.09 | 2.681 | –", "-1.23 | -2.73 | 1.331 | (3.211)", "-0.79 | -1.75 | 0.591 | (2.408)", "-0.39 | -0.86 | 0.144 | 1.590", "0.00 | 0.00 | 0.000 | 0.866", "0.25 | 0.56 | 0.059 | 0.493", "0.50 | 1.11 | 0.233 | 0.220", "0.75 | 1.67 | 0.516 | 0.055", "1.00 | 2.22 | 0.898 | 0.000", "1.40 | 3.11 | 1.690 | 0.136", "1.84 | 4.08 | 2.789 | 0.589", "2.31 | 5.12 | 4.142 | 1.384", "2.82 | 6.26 | (5.729) | 2.578"]}, "host_crystal": {"primitive_cell_Å": ["5.1136 0.0000 -0.0068", "0.0000 5.1816 0.0000", "-0.8647 0.0000 5.2237"], "supercell_matrix": [[-1, 2, -1], [1, 2, 1], [2, -1, -1]], "nearest_image_Å": 12.4, "means_over_directions_in_r²SCAN": {"optical_permittivity": 4.55, "static_permittivity": 17.6, "mean_longitudinal_optical_phonon_meV": 83}, "masses_of_one_band_and_valley_in_HSE06": {"electron": {"density_of_states": 1.6, "harmonic_mean": 1.3}, "hole": {"density_of_states": 3.1, "harmonic_mean": 2.7}}}, "notes_on_the_results": {"notes_with_values_in_HSE06_unless_they_name_another_method": ["Al_Hf–Sn_Hf(-2) is never the lowest charge (a negative U), by at least 0.22 eV: -1 and -3 are equal at 4.49 eV from the valence band's edge."]}, "run_times": ["HSE06 relaxation and search for lower electronic states in our DFT code, 3 runs (144 atoms): 32 to 39 s each on one H100.", "HSE06 in our DFT code: both charges' relaxations, the points of both curves, and the searches for lower electronic states (144 atoms): 219 s on one H100.", "HSE06 relaxation of the perfect supercell, and band edges in the primitive cell, in our DFT code (144 atoms): 19 s on one H200.", "HSE06 electron–phonon couplings with the band edges in our DFT code (144 atoms): 161 s on one H100.", "DD-r²SCAN in our DFT code: both charges' relaxations, the points of both curves, and the searches for lower electronic states (144 atoms): 284 s on one H100.", "DD-r²SCAN relaxation of the perfect supercell, and band edges in the primitive cell, in our DFT code (144 atoms): 17 s on one H200.", "HISS in our DFT code: both charges' relaxations, the points of both curves, and the searches for lower electronic states (144 atoms): 298 s on one H100.", "HISS relaxation of the perfect supercell, and band edges in the primitive cell, in our DFT code (144 atoms): 49 s on one H200.", "r²SCAN in our DFT code: both charges' relaxations, the points of both curves, and the searches for lower electronic states (144 atoms): 1,207 s on 32 vCPUs (Intel Xeon 6975P-C).", "r²SCAN relaxation of the perfect supercell, and band edges in the primitive cell, in our DFT code (144 atoms): 20 s on 32 vCPUs (AMD EPYC)."]}